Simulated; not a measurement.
{"step": "Al(N(CH3)2)(Cp)* → Al(N(CH3)2)* + (Cp)*", "abbreviations": {"Cp": "cyclopentadienyl, C5H5"}, "face": "RuAl(110)", "about": "Part of a network of reactions for the thermal atomic layer deposition of RuAl on itself. The slab was cut from the crystal at rev-vdW-DF2's lattice (a = 2.993 Å), and is 6.3 Å thick, with its lowest 50% of atoms held and Al and Ru outermost. In rev-vdW-DF2 its surface energy is 42% above that of the lowest face that was tried, (100), at chemical potentials midway between those of the film's equilibria with its two neighbouring solids. In rev-vdW-DF2's tests of this slab with Cl, CO and an adatom, a finer k-mesh than the energies' moved an energy of adsorption by up to 0.007 eV (0.4%), a wider cell (where the site was the same) by 0.01 eV (0.6%), and more held layers by 0.05 eV (2.7%), where the percentages are of those energies' mean size. The clean slab has no moment in rev-vdW-DF2, but r²SCAN+rVV10 has a magnetic state that is 1 meV an atom lower, which isn't used.", "method": "Plane-wave PAW DFT in our DFT code. rev-vdW-DF2 made the structures and vibrations, from starts that learned potentials proposed, and r²SCAN+rVV10, optB88-vdW and RPBE are single points on those structures. optB88-vdW is close kin to rev-vdW-DF2, so their agreement shows little, and RPBE has no dispersion, so it binds large fragments too weakly. A star marks what is adsorbed. Each fragment is alone in its cell on a clean face, where a film that grows is crowded and rough. Energies are electronic, with no zero-point energy unless they say so. The slab is Al32Ru32, with its lowest 32 atoms held, in a cell of 1.01 nm² by 25 Å, with a dipole correction. Its k-mesh is 2×2 shifted for structures and 3×3 for energies, which are extrapolated from a Gaussian smearing of 0.2 eV. Each energy had a search for lower electronic states. rev-vdW-DF2's also tested for a magnet, and the other methods have spin only where it found one. Wavenumbers are with the slab held still, so by the reduced mass the stretch of a bond to one of its atoms is too low, by up to about half where that atom is much the lighter. Reactants and products are each at their lowest found, and apart, from runs that aren't among those timed here. Atoms count as bonded within 1.22 times the sum of their covalent radii plus 0.1 Å, and hollows of different stacking aren't told apart.", "search": "The learned potential PET-MAD began 32 scans, and refined the lowest, which it also tried at 24 other places. Another learned potential climbed from 32 copies of the lowest tops. DFT tried 4 of the lowest paths, and a lower one may exist. Moves between sites and conformers are taken to be faster than the step. One calculator jumped between all these structures, which is the likely cause of any warning on its trajectory's energy.", "known_errors": ["Against 15 barriers of small molecules on Ru, Rh, Ir and NiAl, derived from measurements (three are those of functionals that match molecular beams, one of them RPBE), the mean absolute error was 0.41 eV (46% of the mean size) in rev-vdW-DF2, 0.50 (55%) in r²SCAN+rVV10, 0.35 (39%) in optB88-vdW and 0.16 (18%) in RPBE. On average rev-vdW-DF2 put the 7 from the gas 0.56 eV (77%) too low, the 5 splittings on the surface 0.29 eV (31%) too low and the 3 recombinations 0.28 eV (22%) too high. In rev-vdW-DF2, 29 differences between them of over 0.2 eV (0.87 on average) were 58% off, and 86% had the right sign. So rev-vdW-DF2 missed our pass mark (0.2 eV and 25%, with differences under 50% off and 85% right in sign). RPBE met it. Trends between faces are barely tested. No measured case had a halogen, a precursor or a large ligand, or was on Mo or a silicide.", "In all 26 whole reactions that were checked against tabulated enthalpies (of metal halides, carbonyls and RuO₄), all four methods put the way from the gaseous precursor to the film too far uphill, by a mean 1.6 to 1.9 eV a molecule (47% to 57% of the mean size). Their spread doesn't show this error, and how it's shared among the steps is unknown.", "A random 162 steps were searched again on PET-MAD alone, about three times as hard and from another seed. In rev-vdW-DF2 its top was over 0.1 eV lower (about 14% of a typical barrier) in 24, and that much higher in 11. Only 10 of the lower ones were converged saddles that lead to the products, and those were at most 0.5 eV lower.", "As a test of the program alone, VASP made r²SCAN+rVV10 single points on the same structures for 1099 steps of smaller fragments without spin. Its barriers differed from our DFT code's by a mean 0.004 eV (0.6% of their mean size), and by at most 0.03."], "outcome": "The top is a saddle that was converged on DFT's forces, with a negative curvature along its mode. DFT relaxations from its two sides gave the structures before and after it. Those could stop at 0.05 eV/Å, so either may be a shelf and no true minimum.", "top_above_the_reactants_eV": {"rev-vdW-DF2": 0.41, "r²SCAN+rVV10": 0.44, "optB88-vdW": 0.41, "RPBE": -0.03, "range": "0.47 eV, 146% of their mean size (0.03 eV without RPBE)"}, "reaction_energy_eV": {"rev-vdW-DF2": -0.13, "r²SCAN+rVV10": -0.26, "optB88-vdW": -0.08, "RPBE": -0.73, "range": "0.65 eV, 217% of their mean size (0.18 eV without RPBE)", "signs": "agree"}, "rates": {"about": "By transition-state theory, at kT/h over the highest in free energy of the top and the two sides, with no tunnelling, diffusion or count of equivalent paths. Where two fragments meet, a constant is per site, and is to be multiplied by both coverages. The adsorbate's atoms vibrate harmonically on a rigid slab, with imaginary modes and those under 50 cm⁻¹ raised to that, which understates the entropy of what is loosely bound.", "°C": [200, 300, 400], "forward": {"rev-vdW-DF2_zero_point_change_to_the_top_eV": -0.06, "rev-vdW-DF2_prefactor_over_the_top_at_300_°C_per_s": "4.3e+14", "log10_rate_constant_per_s": {"rev-vdW-DF2": [10.8, 11.6, 12.1], "r²SCAN+rVV10": [10.5, 11.3, 11.9], "optB88-vdW": [10.8, 11.6, 12.1], "RPBE": [13.0, 13.1, 13.1], "range": [2.5, 1.8, 1.2], "range_without_RPBE": [0.3, 0.3, 0.2]}}, "backward": {"rev-vdW-DF2_zero_point_change_to_the_top_eV": -0.04, "rev-vdW-DF2_prefactor_over_the_top_at_300_°C_per_s": "4.6e+12", "log10_rate_constant_per_s": {"rev-vdW-DF2": [7.2, 8.2, 8.9], "r²SCAN+rVV10": [5.6, 6.9, 7.8], "optB88-vdW": [7.8, 8.7, 9.3], "RPBE": [3.1, 4.5, 5.5], "range": [4.7, 4.2, 3.8], "range_without_RPBE": [2.2, 1.8, 1.5]}}}, "in_rev-vdW-DF2": {"apart": {"Al(N(CH3)2)(Cp)*": "Al to 1 Al and 2 Ru; N to 1 Ru; C to 1 Ru (×4)", "Al(N(CH3)2)*": "Al to 2 Al and 2 Ru", "(Cp)*": "C to 1 Al and 1 Ru (×2); C to 1 Ru (×3)"}, "along_the_path": {"before": {"eV_against_the_top_on_the_structures_mesh": -0.17, "parting_Al1–C19_Å": 2.13, "bonded": "Al to 2 Al and 2 Ru; C to 1 Ru (×4); C to 1 Al"}, "top": {"eV_against_the_top_on_the_structures_mesh": 0.0, "parting_Al1–C19_Å": 2.69, "bonded": "Al to 2 Al and 2 Ru; C to 1 Ru (×4); C to 1 Al"}, "after": {"eV_against_the_top_on_the_structures_mesh": -0.61, "parting_Al1–C19_Å": 3.47, "bonded": "Al to 2 Al and 2 Ru; C to 1 Ru (×4); C to 1 Al and 1 Ru"}}, "at_the_top": {"bonds_to_the_slab_Å": {"Al1–Ru(s)": [2.45, 2.48], "Al1–Al(s)": [2.71, 2.84], "C11–Ru(s)": [2.28], "C13–Ru(s)": [2.26], "C15–Ru(s)": [2.25], "C17–Ru(s)": [2.29], "C19–Al(s)": [2.31]}, "own_bonds_Å": {"Al1–N6": 1.8, "C2–N6": 1.45, "N6–C7": 1.45, "C11–C13": 1.43, "C13–C15": 1.49, "C15–C17": 1.43, "C11–C19": 1.48, "C17–C19": 1.48}, "bader_charge_e": 0.26, "bader_charges_e": {"Al1": 1.83, "C2": 0.35, "N6": -1.4, "C7": 0.35, "C11": -0.12, "C13": -0.16, "C15": -0.16, "C17": -0.13, "C19": -0.43}, "work_function_eV": {"clean": 4.91, "with_it": 4.25}, "d_band_centre_of_the_bonded_atoms_when_clean_eV": -0.83, "largest_move_of_a_slab_atom_Å": 0.14, "wavenumbers_cm-1": "128i 40 51 63 107 112 128 145 163 184 213 229 245 273 295 304 376 509 550 632 690 733 750 759 764 865 887 925 936 968 973 1023 1035 1055 1073 1118 1161 1210 1232 1251 1279 1328 1353 1395 1415 1418 1423 1447 1466 2853 2859 2878 2889 2966 2970 2971 3066 3076 3097 3101", "structure_Å": "Al1 0.00 0.00 1.84; C2 -0.65 1.60 4.11; H3 -0.05 1.77 5.03; H4 -0.37 2.37 3.38; H5 -1.72 1.76 4.38; N6 -0.42 0.27 3.57; C7 -0.80 -0.79 4.49; H8 -1.87 -0.73 4.78; H9 -0.21 -0.74 5.43; H10 -0.64 -1.78 4.04; C11 2.17 -3.05 2.24; H12 1.40 -3.67 2.68; C13 3.54 -3.46 2.13; H14 3.91 -4.40 2.54; C15 4.39 -2.24 2.13; H16 5.40 -2.25 2.55; C17 3.52 -1.10 2.23; H18 3.83 -0.15 2.68; C19 2.13 -1.58 2.34; H20 1.53 -1.14 3.16; Al(s) -1.75 1.21 -0.04; Al(s) 1.68 -1.22 0.11; Ru(s) 0.87 1.32 -0.04; Ru(s) -0.97 -1.29 -0.03; Ru(s) 2.59 -3.71 0.10; Ru(s) 4.33 -1.26 0.10"}}, "notes": ["In RPBE the top lies below the reactants or the products, so the barrier is only the rise to the higher of those."], "doubts": ["Some of these results are doubtful; see the notes after them."], "notes_on_the_results": {"doubts": ["Al(N(CH3)2)(Cp)* has a ring that lies on the slab, and holds its Al by only one carbon, so it's well on the way to splitting."]}, "run_times": ["a search for a fragment's poses with the learned potential PET-MAD (84 atoms): 575 s on 16 vCPUs (Intel Xeon).", "a search for a step's saddles with the learned potential PET-MAD (84 atoms): 541 s on 16 vCPUs (AMD EPYC).", "rev-vdW-DF2 search for a saddle and its ends in our DFT code, with the learned potential PET-MAD choosing the steps, 2 runs (84 atoms): 666 to 749 s each on 16 vCPUs (Intel Xeon).", "rev-vdW-DF2 relaxation of a slab in our DFT code (64 atoms): 22 s on 16 vCPUs (AMD EPYC).", "rev-vdW-DF2 single point on a slab in our DFT code, with a search for lower electronic states, 3 runs (64 to 84 atoms): 15 to 615 s each on 16 vCPUs (AMD EPYC, Intel Xeon).", "r²SCAN+rVV10 single point on a slab in our DFT code, with a search for lower electronic states, 2 runs (64 to 84 atoms): 202 to 261 s each on 16 vCPUs (Intel Xeon).", "optB88-vdW single point on a slab in our DFT code, with a search for lower electronic states, 2 runs (64 to 84 atoms): 29 to 30 s each on 16 vCPUs (AMD EPYC).", "RPBE single point on a slab in our DFT code, with a search for lower electronic states, 2 runs (64 to 84 atoms): 24 to 33 s each on 16 vCPUs (AMD EPYC, Intel Xeon).", "searches for saddles and their ends with a learned potential, and not DFT (84 atoms): 40 s on one shared H100.", "rev-vdW-DF2 force constants of an adsorbate by finite differences in our DFT code, 4 runs (84 atoms): 344 to 946 s each on 16 vCPUs (AMD EPYC, Intel Xeon)."]}